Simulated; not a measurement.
{"formula": "La3Cu3Bi4", "space_group": "I-43d", "property": "Raman spectrum", "method": {"name": "harmonic modes at Γ, from force constants by displacements in r²SCAN+rVV10, and Born charges and Raman tensors by perturbation theory in r²SCAN, with Placzek's formula for a powder's areas at 532 nm and 300 K, off resonance", "program": "The DFT code, with our own scripts for the modes, their symmetries and their areas", "known_error": "In our tests on 40 insulators, half of 110 measured Raman lines were met within 1.4%, and nine in ten within 7%."}, "notes": ["Strongest means of largest area. Widths aren't calculated, and a narrow line may stand taller.", "Only a few kinds of bond are examined in naming a mode's motion, so it may also stretch others.", "Polar modes are given at their transverse frequencies, with only the Raman area that is scattered within about 15 cm⁻¹ of those. Their longitudinal and oblique waves scatter at other frequencies, and are left out of the lines, the total and the shares.", "The vibrations are calculated without spin–orbit coupling, which can shift them with such heavy atoms.", "The remaining notes are on the crystal's structure and ground state.", "The ground state's band edges weren't searched for again with spin–orbit coupling, so its gap with that may be too wide. The ground state's two gaps alone don't show whether spin–orbit coupling has inverted the bands.", "With spin–orbit coupling a gap in r²SCAN+rVV10 is usually too narrow, unless the bands are inverted, so it needn't be nearer the real one than the gap without."], "caution": "Some of these results are doubtful; see the notes after them.", "structure": {"cell": {"a": 10.024}, "sites": [["La", "12a", 0.375, 0, 0.25], ["Cu", "12b", 0.875, 0, 0.25], ["Bi", "16c", 0.0805, 0.0805, 0.0805]], "relaxed_in": "r²SCAN+rVV10", "starting_structure": "a calculated one from the Materials Project"}, "values": {"lines_allowed_by_symmetry": 13, "strongest_line_cm-1": null, "strongest_line_percent_of_area": null, "strongest_line_efficiency_1e-9_per_cm_per_sr": null, "total_efficiency_1e-9_per_cm_per_sr": null, "lines": [{"frequency_cm-1": 70, "symmetry": "T2", "area_percent_of_strongest": null, "kinetic_energy_and_motion": "Bi 58%, Cu 22%, La 19%"}, {"frequency_cm-1": 74, "symmetry": "E", "area_percent_of_strongest": null, "kinetic_energy_and_motion": "La 51%, Bi 40%"}, {"frequency_cm-1": 76, "symmetry": "A1", "area_percent_of_strongest": null, "kinetic_energy_and_motion": "Bi 100%"}, {"frequency_cm-1": 78, "symmetry": "T2", "area_percent_of_strongest": null, "kinetic_energy_and_motion": "Bi 89%"}, {"frequency_cm-1": 80, "symmetry": "E", "area_percent_of_strongest": null, "kinetic_energy_and_motion": "Bi 67%, La 20%"}, {"frequency_cm-1": 92, "symmetry": "T2", "area_percent_of_strongest": null, "kinetic_energy_and_motion": "La 82%, Bi 16%"}, {"frequency_cm-1": 100, "symmetry": "T2", "area_percent_of_strongest": null, "kinetic_energy_and_motion": "La 50%, Cu 35%"}, {"frequency_cm-1": 111, "symmetry": "E", "area_percent_of_strongest": null, "kinetic_energy_and_motion": "Bi 72%, La 28%"}, {"frequency_cm-1": 119, "symmetry": "T2", "area_percent_of_strongest": null, "kinetic_energy_and_motion": "La 67%, Bi 33%"}, {"frequency_cm-1": 138, "symmetry": "T2", "area_percent_of_strongest": null, "kinetic_energy_and_motion": "Cu 80%; stretches Cu–Bi"}, {"frequency_cm-1": 145, "symmetry": "T2", "area_percent_of_strongest": null, "kinetic_energy_and_motion": "Cu 61%, La 32%; stretches Cu–Bi"}, {"frequency_cm-1": 161, "symmetry": "E", "area_percent_of_strongest": null, "kinetic_energy_and_motion": "Cu 78%, Bi 21%; stretches Cu–Bi"}, {"frequency_cm-1": 162, "symmetry": "T2", "area_percent_of_strongest": null, "kinetic_energy_and_motion": "Cu 75%; stretches Cu–Bi"}], "optical_modes_by_where_symmetry_allows_them": {"Raman": "A1 + 4E", "Raman and infrared": "8T2", "neither Raman nor infrared": "3A2 + 7T1"}, "mean_electronic_permittivity": 25.27}, "ground_state": {"method": "r²SCAN+rVV10", "program": "dft", "energy_above_hull_meV_per_atom": 8, "magnetic_order": "none"}, "notes_on_the_results": {"notes": ["In r²SCAN+rVV10 the least direct gap is only 0.49 eV, under our limit of 0.7 eV, below which a response of third order depends strongly on the gap, and may not be converged. So the lines' areas are unsettled, and nothing that rests on them counts as a value.", "By the unsettled areas, the line of largest area, at 111 cm⁻¹ and of symmetry E, has an efficiency of 37010 × 10⁻⁹ per cm and steradian, and 28% of the area of all the transverse lines. Together, they have 129972 × 10⁻⁹ per cm and steradian.", "The line at 74 cm⁻¹ is 67% as strong as the strongest, so the calculation's error could make them change places.", "With a least direct gap of only 0.49 eV in r²SCAN+rVV10, the Raman strengths are rough, and in our test a gap of 1.2 eV gave ZnO the wrong strongest line. They grow fast as a gap narrows, so any error in the gap shows in them, and a laser of 2.33 eV that is near the real gap, or above it, gives other strengths, by resonance.", "A separate calculation of its harmonic spectrum, by frozen waves, found no imaginary mode at its own wavevectors.", "The remaining notes are on the crystal's structure and ground state.", "In r²SCAN+rVV10, a gap as narrow as this crystal's is often half the real one, or less."]}, "run_times": {"this_property": ["r²SCAN+rVV10 finite-difference Γ-point phonons with their ground state (20 atoms, 5×5×5 k-mesh): 5.3 min on 16 vCPUs (AMD EPYC).", "r²SCAN DFPT permittivity and Born charges with their ground state (20 atoms, 5×5×5 k-mesh, further k-points of its own for the field's response): 2.4 min on 16 vCPUs (AMD EPYC).", "r²SCAN DFPT Raman tensors and χ⁽²⁾ with their ground state (20 atoms, 3×3×3 k-mesh, 6×6×6 k-mesh for the density and further k-points of its own for the field's response): 51 min on 16 vCPUs (Intel Xeon).", "Together these used 16 vCPU-hours."]}}